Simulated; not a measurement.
{"fragment": "Al(CH3CH(CH2)CH3)3", "formula": "AlC12H27", "covered_by": "(MeCp)*, 4 in the cell, or 2.0 a nm²", "abbreviations": {"CH3CH(CH2)CH3": "isobutyl, C4H9", "MeCp": "methylcyclopentadienyl, C6H7"}, "face": "Al₃Sc(111)", "about": "Part of a network of reactions for the thermal atomic layer deposition of Al3Sc on itself. The slab was cut from the crystal at rev-vdW-DF2's lattice (a = 4.094 Å), and is 7.3 Å thick, with its lowest 50% of atoms held and Al and Sc outermost. In rev-vdW-DF2 it had the lowest surface energy of 9 endings of 5 low-index faces that aren't polar, each in its smallest cell, at chemical potentials midway between those of the film's equilibria with its two neighbouring solids. In rev-vdW-DF2's tests of this slab with Cl, CO and an adatom, a finer k-mesh than the energies' moved an energy of adsorption by up to 0.03 eV (2.3%), a wider cell (where the site was the same) by 0.04 eV (2.8%), and more held layers by 0.11 eV (7.6%), where the percentages are of those energies' mean size.", "method": "Plane-wave PAW DFT in our DFT code. rev-vdW-DF2 made the structures and vibrations, from starts that learned potentials proposed, and r²SCAN+rVV10, optB88-vdW and RPBE are single points on those structures. optB88-vdW is close kin to rev-vdW-DF2, so their agreement shows little. RPBE has no dispersion, so it binds large fragments too weakly, to the slab and to each other. A star marks what is adsorbed. Energies are electronic, with no zero-point energy unless they say so. PET-MAD ran with D3 dispersion. The slab is Al84Sc28, with its lowest 56 atoms held, in a cell of 2.03 nm² by 30 Å, with a dipole correction. Its k-mesh is 2×2 shifted for structures and 2×2 shifted for energies, which are extrapolated from a Gaussian smearing of 0.2 eV. Each energy had a search for lower electronic states. rev-vdW-DF2's also tested for a magnet, and the other methods have spin only where it found one. In a bond or a structure the slab's atoms are marked (s) and the layer's (l), and z is from the slab's highest atom under the layer alone. Atoms count as bonded within 1.22 times the sum of their covalent radii plus 0.1 Å, and hollows of different stacking aren't told apart. Wavenumbers are with the slab held still, so by the reduced mass the stretch of a bond to one of its atoms is too low, by up to about half where that atom is much the lighter. The layer is held still too, so the stretch of a heavy atom's bond to one of its light atoms can be several times too low. The layer's copies are spectators, and whatever the equation names is added to them. Every structure has that same count, which stay whole on the slab but are arranged anew, and its energy is taken against the layer alone, as its own search arranged it, which needn't be the lowest way. What is added can squeeze the spectators into the rest of a small cell, which can cost more than on a wide face at this coverage. Only a metal atom that is added, bare or in a complex, may bond to spectators, and not if one of its ligands is their like. Any other bond to one counts as another species, and so as another step. Whether such a layer would form, or last at a process's temperature, isn't tested here.", "the_layer_alone_in_rev-vdW-DF2": {"copies_by_their_bonds": {"C to 1 Sc (×5)": 4}}, "known_errors": ["Against 9 binding energies of H, O and small molecules on Ru, Rh and Ir, derived from measurements, the mean absolute error was 0.33 eV (29% of the mean size) in rev-vdW-DF2, 0.49 (43%) in r²SCAN+rVV10, 0.33 (29%) in optB88-vdW and 0.29 (25%) in RPBE. In rev-vdW-DF2, all of them were too strong. RPBE's error is mostly that of NH₃ and two alkanes, which it binds too weakly or not at all. In rev-vdW-DF2, 7 differences between them of over 0.2 eV (0.61 on average) were 25% off, and 100% had the right sign. So rev-vdW-DF2 missed our pass mark (0.2 eV and 25%, with differences under 50% off and 85% right in sign). Trends between faces are barely tested. No measured case had a halogen, a precursor or a large ligand, or was on Mo or a compound.", "In all 26 whole reactions that were checked against tabulated enthalpies (of metal halides, carbonyls and RuO₄), all four methods put the way from the gaseous precursor to the film too far uphill, by a mean 1.6 to 1.9 eV a molecule (47% to 57% of the mean size). Their spread doesn't show this error, and how it's shared among the steps is unknown.", "That check is of clean faces. Among spectators only two values were checked, water's binding among O on Ru and CO's barrier to burning among O on Rh (with 0.44 of a layer, against the measured 0.5), and the mean absolute error was 0.18 eV (20% of the mean size) in rev-vdW-DF2, 0.33 (37%) in r²SCAN+rVV10, 0.18 (21%) in optB88-vdW and 0.27 (30%) in RPBE. These are too few for a pass.", "A lower arrangement may exist. A fragment that is no step's reactant has seldom had such a start.", "Of 161 random states and tops on covered faces, a search twice as long from another seed found one lower by over 0.1 eV for 29 (18%), by 1.12 eV at most, and only a higher one for 25. It found one for 1 of the 2 that had none.", "In 14 random cases with no spin in the narrower cells, VASP's r²SCAN+rVV10 gave the saddles' heights over their two ends within 0.008 eV of this program's on average (1.0% of their mean size), and 0.04 eV at worst."], "search": "The learned potential PET-MAD relaxed 112 starts, and then 144 changes to the lowest. The starts brought the free molecule down onto the layer or into a hole in it, or took its poses from the clean face, so a lower form may lie behind a barrier. Some were set aside, as two spectators came within bonding distance (1 start). Another learned potential relaxed the lowest again. DFT relaxed 5 of the proposed structures.", "reaction": "Al(CH3CH(CH2)CH3)3(g) → Al(CH3CH(CH2)CH3)3*", "its_energy_eV": {"covered": {"rev-vdW-DF2": -1.34, "r²SCAN+rVV10": -1.41, "optB88-vdW": -1.65, "RPBE": 1.64, "range": "3.29 eV, 218% of their mean size (0.31 eV without RPBE)", "signs": "differ, but only by RPBE's"}, "clean": {"rev-vdW-DF2": -1.57, "r²SCAN+rVV10": -1.59, "optB88-vdW": -1.68, "RPBE": 0.37}}, "rise_from_the_clean_face_eV": {"rev-vdW-DF2": 0.23, "r²SCAN+rVV10": 0.18, "optB88-vdW": 0.03, "RPBE": 1.27, "range": "1.24 eV, 290% of their mean size (0.20 eV without RPBE)", "signs": "too near zero to tell"}, "entrance": "PET-MAD pressed the molecule through the layer onto the slab and lifted it off in several ways, and DFT relaxed only the highest point of the lowest one or two, with the height of its centre held and springs that keep its bonds from stretching far, which can raise it. A point whose layer then moved by over 0.8 Å is passed over, so the easiest way in may be lower. It lay 5.2 Å from the slab, and at -0.21 eV against the free molecule in rev-vdW-DF2. So no clear barrier over the gas was seen, but the potential may hide one further in. The layer moved by up to 0.6 Å in that relaxation, so a point further in may lie higher.", "in_rev-vdW-DF2": {"bonded": "Al to 1 Al", "bonded_on_the_clean_face": "Al to 1 Al and 1 Sc; C to 1 Sc; H to 1 Sc", "bonds_to_the_slab_Å": {"Al1–Al(s)": [2.92]}, "own_bonds_Å": {"Al1–C2": 2.02, "C2–C5": 1.54, "C5–C7": 1.53, "C5–C11": 1.53, "Al1–C15": 2.04, "C15–C18": 1.53, "C18–C20": 1.53, "C18–C24": 1.53, "Al1–C28": 2.02, "C28–C31": 1.55, "C31–C33": 1.53, "C31–C37": 1.53}, "bader_charge_e": -0.33, "bader_charges_e": {"Al1": 2.05, "C2": -0.65, "C5": 0.08, "C7": 0.02, "C11": 0.02, "C15": -0.62, "C18": 0.09, "C20": 0.02, "C24": -0.02, "C28": -0.66, "C31": 0.09, "C33": 0.02, "C37": 0.02}, "work_function_eV": {"the_layer_alone": 3.78, "with_it": 3.82}, "wavenumbers_cm-1": "47 55 61 66 69 75 79 86 98 101 105 119 134 149 168 190 217 233 251 253 262 271 294 318 329 339 349 366 383 400 408 423 438 545 564 587 615 638 653 797 814 817 879 897 908 921 927 932 933 938 943 993 999 1012 1038 1041 1057 1135 1138 1138 1149 1155 1156 1186 1187 1197 1286 1288 1296 1300 1302 1305 1310 1320 1344 1352 1356 1359 1372 1384 1394 1399 1416 1429 1432 1434 1437 1439 1440 1449 1449 1455 1462 2756 2802 2825 2838 2859 2878 2883 2891 2896 2902 2916 2917 2921 2921 2933 2935 2942 2975 2976 2977 2983 2987 2995 2997 3009 3012 3016", "to_the_nearest_spectators_Å": ["H6–H(l) 2.03", "H38–H(l) 2.14", "H16–H(l) 2.16"], "structure_Å": "Al1 0.00 0.00 2.34; C2 0.76 1.75 2.99; H3 0.32 1.88 4.01; H4 0.22 2.49 2.37; C5 2.24 2.14 3.06; H6 2.80 1.60 2.26; C7 2.46 3.63 2.80; H8 1.97 3.94 1.85; H9 1.98 4.24 3.58; H10 3.52 3.90 2.75; C11 2.86 1.77 4.41; H12 3.95 1.96 4.43; H13 2.40 2.37 5.21; H14 2.70 0.71 4.66; C15 -1.94 -0.07 2.93; H16 -2.61 -0.40 2.12; H17 -1.96 -0.89 3.68; C18 -2.56 1.19 3.56; H19 -1.82 1.69 4.21; C20 -3.79 0.87 4.43; H21 -4.58 0.39 3.82; H22 -3.53 0.17 5.24; H23 -4.21 1.78 4.88; C24 -2.95 2.18 2.47; H25 -3.80 1.77 1.88; H26 -2.09 2.38 1.79; H27 -3.29 3.15 2.87; C28 0.87 -1.80 2.67; H29 0.09 -2.57 2.50; H30 1.71 -2.08 1.99; C31 1.39 -1.98 4.12; H32 2.21 -1.26 4.28; C33 0.31 -1.68 5.16; H34 -0.57 -2.34 5.02; H35 -0.04 -0.64 5.11; H36 0.69 -1.85 6.18; C37 1.96 -3.38 4.35; H38 2.80 -3.59 3.68; H39 1.18 -4.15 4.16; H40 2.31 -3.51 5.39; Al(s) -0.97 0.09 -0.41; H(l) 3.60 -0.24 2.55; H(l) 3.22 -4.74 1.92; H(l) -2.21 -2.52 2.15"}, "notes": ["Al(CH3CH(CH2)CH3)3* is bound differently on the clean face (Al to 1 Al and 1 Sc; C to 1 Sc; H to 1 Sc), so the two faces' values are of unlike states."], "run_times": ["a search for a fragment's layers with the learned potential PET-MAD (229 atoms): 9,139 s on 16 vCPUs (AMD EPYC).", "anneals by molecular dynamics, and relaxations with a learned potential, and not DFT (164 atoms): 35 s on one shared H100.", "relaxations with a learned potential, and not DFT, 2 runs (164 to 204 atoms): 1 to 4 s each on one shared H100.", "rev-vdW-DF2 relaxation of a slab in our DFT code, 10 runs (164 to 204 atoms): 217 to 1,286 s each on 16 vCPUs (AMD EPYC, Intel Xeon).", "rev-vdW-DF2 single point on a slab in our DFT code, with a search for lower electronic states, 8 runs (164 to 204 atoms): 64 to 374 s each on 16 vCPUs (AMD EPYC, Intel Xeon).", "a search for a fragment's poses with the learned potential PET-MAD (152 atoms): 2,147 s on 16 vCPUs (Intel Xeon).", "a search for a fragment's poses among spectators with the learned potential PET-MAD (204 atoms): 5,906 s on 16 vCPUs (AMD EPYC).", "r²SCAN+rVV10 single point on a slab in our DFT code, with a search for lower electronic states, 4 runs (164 to 204 atoms): 145 to 497 s each on 16 vCPUs (AMD EPYC, Intel Xeon).", "optB88-vdW single point on a slab in our DFT code, with a search for lower electronic states, 4 runs (164 to 204 atoms): 65 to 172 s each on 16 vCPUs (AMD EPYC, Intel Xeon).", "RPBE single point on a slab in our DFT code, with a search for lower electronic states, 4 runs (164 to 204 atoms): 41 to 79 s each on 16 vCPUs (AMD EPYC, Intel Xeon).", "rev-vdW-DF2 force constants of an adsorbate by finite differences in our DFT code, 7 runs (204 atoms): 1,083 to 3,524 s each on 16 vCPUs (AMD EPYC, Intel Xeon).", "rev-vdW-DF2 relaxation with a molecule's height held in our DFT code, with the learned potential PET-MAD choosing the steps, 2 runs (204 atoms): 268 to 533 s each on 16 vCPUs (AMD EPYC, Intel Xeon)."]}